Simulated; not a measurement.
{"step": "Si(CH3)3(OC(CH3)(CHC(CH3)(O)))* → Si(CH3)2(OC(CH3)(CHC(CH3)(O)))* + CH3*", "face": "Ni(111)", "about": "Part of a network of reactions for the thermal atomic layer deposition of Ni on itself. The slab was cut from the crystal at rev-vdW-DF2's lattice (a = 3.497 Å), and is 6.1 Å thick, with its lowest 50% of atoms held. It's a magnet in rev-vdW-DF2, with up to 0.7 μB on an atom, and the learned potentials that proposed its structures take no spin. In rev-vdW-DF2's tests of this slab with Cl, CO and an adatom, a finer k-mesh than the energies' moved an energy of adsorption by up to 0.01 eV (0.8%), a wider cell (where the site was the same) by 0.007 eV (0.4%), and more held layers by 0.01 eV (0.6%), where the percentages are of those energies' mean size. r²SCAN+rVV10 makes the clean slab a stronger magnet than rev-vdW-DF2 does (0.81 μB an atom against 0.65), and can stand apart on it: counted from CH₄ and H₂, it puts a C atom 0.48 eV higher, against at most 0.13 on the pure metals without spin.", "method": "Plane-wave PAW DFT in our DFT code. rev-vdW-DF2 made the structures and vibrations, from starts that learned potentials proposed, and r²SCAN+rVV10, optB88-vdW and RPBE are single points on those structures. optB88-vdW is close kin to rev-vdW-DF2, so their agreement shows little, and RPBE has no dispersion, so it binds large fragments too weakly. A star marks what is adsorbed. Each fragment is alone in its cell on a clean face, where a film that grows is crowded and rough. Energies are electronic, with no zero-point energy unless they say so. The slab is Ni100, with its lowest 50 atoms held, in a cell of 1.32 nm² by 25 Å, with a dipole correction. Its k-mesh is 2×2 shifted for structures and 2×2 shifted for energies, which are extrapolated from a Gaussian smearing of 0.2 eV. Each energy had a search for lower electronic states. rev-vdW-DF2's also tested for a magnet, and the other methods have spin only where it found one. Wavenumbers are with the slab held still, so by the reduced mass the stretch of a bond to one of its atoms is too low, by up to about half where that atom is much the lighter. Reactants and products are each at their lowest found, and apart, from runs that aren't among those timed here. For a metal complex that any cycle doses, a whole silane, H2, O2, O3 and N2O, that is only among the forms in which it lands from the gas. Free molecules and solids were relaxed in rev-vdW-DF2 too, in cells and meshes of their own, and each method has one cutoff for them and the slab. Atoms count as bonded within 1.22 times the sum of their covalent radii plus 0.1 Å, and hollows of different stacking aren't told apart.", "search": "The learned potential PET-MAD began 18 scans and 40 guesses with the bonds half made, and refined the lowest, which it also tried at 24 other places. Another learned potential climbed from 32 copies of the lowest tops. DFT tried 3 of the lowest paths, and a lower one may exist. Moves between sites and conformers are taken to be faster than the step. One calculator jumped between all these structures, which is the likely cause of any warning on its trajectory's energy.", "known_errors": ["Against 15 barriers of small molecules on Ru, Rh, Ir and NiAl, derived from measurements (three are those of functionals that match molecular beams, one of them RPBE), the mean absolute error was 0.41 eV (46% of the mean size) in rev-vdW-DF2, 0.50 (55%) in r²SCAN+rVV10, 0.35 (39%) in optB88-vdW and 0.16 (18%) in RPBE. On average rev-vdW-DF2 put the 7 from the gas 0.56 eV (77%) too low, the 5 splittings on the surface 0.29 eV (31%) too low and the 3 recombinations 0.28 eV (22%) too high. In rev-vdW-DF2, 29 differences between them of over 0.2 eV (0.87 on average) were 58% off, and 86% had the right sign. So rev-vdW-DF2 missed our pass mark (0.2 eV and 25%, with differences under 50% off and 85% right in sign). RPBE met it. Trends between faces are barely tested. No measured case had a halogen, a precursor or a large ligand, or was on Mo or a silicide.", "A random 162 steps were searched again on PET-MAD alone, about three times as hard and from another seed. In rev-vdW-DF2 its top was over 0.1 eV lower (about 14% of a typical barrier) in 24, and that much higher in 11. Only 10 of the lower ones were converged saddles that lead to the products, and those were at most 0.5 eV lower.", "As a test of the program alone, VASP made r²SCAN+rVV10 single points on the same structures for 1099 steps of smaller fragments without spin. Its barriers differed from our DFT code's by a mean 0.004 eV (0.6% of their mean size), and by at most 0.03."], "outcome": "The top is a saddle that was converged on DFT's forces, with a negative curvature along its mode. DFT relaxations from its two sides gave the structures before and after it. Those could stop at 0.05 eV/Å, so either may be a shelf and no true minimum.", "top_above_the_reactants_eV": {"rev-vdW-DF2": 1.08, "r²SCAN+rVV10": 1.12, "optB88-vdW": 1.18, "RPBE": 1.51, "range": "0.43 eV, 35% of their mean size (0.10 eV without RPBE)"}, "top_above_the_free_molecule_eV": {"rev-vdW-DF2": -0.85, "r²SCAN+rVV10": -1.37, "optB88-vdW": -0.82, "RPBE": 2.17, "range": "3.54 eV, 272% of their mean size (0.55 eV without RPBE)", "signs": "differ, but only by RPBE's"}, "reaction_energy_eV": {"rev-vdW-DF2": -0.33, "r²SCAN+rVV10": -0.28, "optB88-vdW": -0.14, "RPBE": 0.1, "range": "0.43 eV, 202% of their mean size (0.19 eV without RPBE)", "signs": "differ, but only by RPBE's"}, "rates": {"about": "By transition-state theory, at kT/h over the highest in free energy of the top and the two sides, with no tunnelling, diffusion or count of equivalent paths. Where two fragments meet, a constant is per site, and is to be multiplied by both coverages. The adsorbate's atoms vibrate harmonically on a rigid slab, with imaginary modes and those under 50 cm⁻¹ raised to that, which understates the entropy of what is loosely bound.", "°C": [200, 300, 400], "forward": {"rev-vdW-DF2_zero_point_change_to_the_top_eV": -0.05, "rev-vdW-DF2_prefactor_over_the_top_at_300_°C_per_s": "7.6e+11", "log10_rate_constant_per_s": {"rev-vdW-DF2": [0.9, 2.8, 4.2], "r²SCAN+rVV10": [0.5, 2.5, 3.9], "optB88-vdW": [-0.1, 2.0, 3.5], "RPBE": [-3.7, -0.9, 1.0], "range": [4.6, 3.7, 3.2], "range_without_RPBE": [1.0, 0.8, 0.7]}}, "backward": {"rev-vdW-DF2_zero_point_change_to_the_top_eV": 0.06, "rev-vdW-DF2_prefactor_over_the_top_at_300_°C_per_s": "3.4e+12", "log10_rate_constant_per_s": {"rev-vdW-DF2": [-3.2, -0.5, 1.5], "r²SCAN+rVV10": [-3.0, -0.3, 1.6], "optB88-vdW": [-2.2, 0.3, 2.1], "RPBE": [-3.2, -0.4, 1.5], "range": [1.0, 0.8, 0.6], "range_without_RPBE": [1.0, 0.8, 0.6]}}, "from_the_gas": {"about": "Of an ideal gas that is trapped at every collision, and then either leaves or takes this step, on 15 sites a nm².", "collisions_per_site_and_s_at_10_Pa": [6200.0, 5600.0, 5200.0], "log10_chance_per_collision": {"rev-vdW-DF2": [-0.1, -1.2, -2.3], "r²SCAN+rVV10": [0.0, 0.0, 0.0], "optB88-vdW": [-0.2, -1.4, -2.5], "RPBE": [-31.7, -27.7, -24.9], "range": [31.7, 27.7, 24.9], "range_without_RPBE": [0.2, 1.4, 2.5]}}}, "in_rev-vdW-DF2": {"apart": {"Si(CH3)3(OC(CH3)(CHC(CH3)(O)))*": "C to 1 Ni (×2); O to 2 Ni; C to 2 Ni; O to 1 Ni", "CH3*": "C to 3 Ni", "Si(CH3)2(OC(CH3)(CHC(CH3)(O)))*": "C to 1 Ni (×2); O to 2 Ni; C to 2 Ni; Si to 1 Ni"}, "along_the_path": {"before": {"eV_against_the_top_on_the_structures_mesh": -1.08, "parting_Si15–C24_Å": 1.86, "bonded": "C to 1 Ni (×2); O to 2 Ni; C to 2 Ni; O to 1 Ni"}, "top": {"eV_against_the_top_on_the_structures_mesh": 0.0, "parting_Si15–C24_Å": 2.05, "bonded": "C to 1 Ni (×4); O to 2 Ni; O to 1 Ni; Si to 1 Ni"}, "after": {"eV_against_the_top_on_the_structures_mesh": -0.79, "parting_Si15–C24_Å": 3.5, "bonded": "C to 1 Ni (×2); O to 2 Ni; C to 2 Ni; Si to 3 Ni; C to 3 Ni"}}, "at_the_top": {"bonds_to_the_slab_Å": {"C5–Ni(s)": [2.01], "O6–Ni(s)": [1.99, 2.04], "C7–Ni(s)": [2.15], "C9–Ni(s)": [1.98], "O14–Ni(s)": [2.0], "Si15–Ni(s)": [2.42], "C24–Ni(s)": [2.15]}, "own_bonds_Å": {"C1–C5": 1.51, "C5–O6": 1.36, "C5–C7": 1.46, "C7–C9": 1.45, "C9–C10": 1.51, "C9–O14": 1.4, "O14–Si15": 1.76, "Si15–C16": 1.89, "Si15–C20": 1.89, "Si15–C24": 2.05}, "bader_charge_e": -0.58, "bader_charges_e": {"C1": 0.02, "C5": 0.5, "O6": -1.04, "C7": -0.12, "C9": 0.42, "C10": 0.03, "O14": -1.3, "Si15": 2.58, "C16": -0.69, "C20": -0.72, "C24": -0.61}, "work_function_eV": {"clean": 5.34, "with_it": 4.11}, "d_band_centre_of_the_bonded_atoms_when_clean_eV": -1.46, "moment_of_the_cell_μB": {"clean": 64.57, "with_it": 62.61}, "largest_move_of_a_slab_atom_Å": 0.39, "wavenumbers_cm-1": "141i 45 74 85 100 104 133 162 173 179 187 200 209 218 242 244 253 272 281 310 319 357 360 370 397 432 473 502 546 565 619 636 675 695 757 773 787 805 816 836 877 942 985 1001 1004 1067 1155 1172 1202 1234 1243 1252 1336 1343 1351 1368 1390 1396 1400 1404 1408 1410 1418 1419 1426 2597 2871 2893 2903 2920 2942 2952 2977 2988 3009 3011 3014 3020 3022 3025 3038", "structure_Å": "C1 0.00 0.00 2.91; H2 -0.22 0.41 3.92; H3 0.04 -1.10 2.98; H4 0.98 0.38 2.59; C5 -1.07 0.45 1.95; O6 -1.02 1.77 1.61; C7 -2.36 -0.24 2.00; H8 -2.26 -1.24 2.42; C9 -3.73 0.21 2.02; C10 -4.72 -0.59 2.84; H11 -5.75 -0.41 2.49; H12 -4.65 -0.28 3.90; H13 -4.52 -1.67 2.76; O14 -4.15 1.55 1.95; Si15 -3.81 3.16 2.57; C16 -2.72 2.67 4.05; H17 -1.66 2.60 3.77; H18 -3.05 1.71 4.46; H19 -2.82 3.42 4.85; C20 -5.51 3.68 3.19; H21 -5.87 4.60 2.71; H22 -6.25 2.88 2.99; H23 -5.48 3.85 4.28; C24 -2.82 4.93 2.28; H25 -2.98 5.90 1.73; H26 -3.34 5.19 3.22; H27 -1.75 4.80 2.50; Ni(s) -0.93 -0.28 0.09; Ni(s) -2.13 2.02 -0.03; Ni(s) 0.32 1.95 0.09; Ni(s) -3.41 -0.28 0.13; Ni(s) -4.64 1.92 0.05; Ni(s) -3.40 4.11 0.38"}}, "notes": ["Si(CH3)3(OC(CH3)(CHC(CH3)(O)))* is taken as it lands from the gas, with no full bond from its Si to the slab. A form with one may be much lower, and may be the one in which it lands on another face.", "Whatever has over nine atoms other than H is in a wider cell than the rest. Each energy is taken against its own cell's clean slab.", "In RPBE the reactant lies above the free molecule at this structure, so that method's rates here mean little."], "run_times": ["a search for a fragment's poses with the learned potential PET-MAD (127 atoms): 1,462 s on 16 vCPUs (Intel Xeon).", "a search for a step's saddles with the learned potential PET-MAD (127 atoms): 2,899 s on 16 vCPUs (Intel Xeon).", "rev-vdW-DF2 search for a saddle and its ends in our DFT code, with the learned potential PET-MAD choosing the steps (127 atoms): 5,952 s on 16 vCPUs (AMD EPYC).", "rev-vdW-DF2 relaxation of a slab in our DFT code (100 atoms): 535 s on 16 vCPUs (Intel Xeon).", "rev-vdW-DF2 single point on a slab in our DFT code, with a search for lower electronic states, 3 runs (100 to 127 atoms): 338 to 577 s each on 16 vCPUs (AMD EPYC, Intel Xeon).", "r²SCAN+rVV10 single point on a slab in our DFT code, with a search for lower electronic states, 2 runs (100 to 127 atoms): 732 to 789 s each on 16 vCPUs (AMD EPYC, Intel Xeon).", "optB88-vdW single point on a slab in our DFT code, with a search for lower electronic states, 2 runs (100 to 127 atoms): 309 to 526 s each on 16 vCPUs (AMD EPYC, Intel Xeon).", "RPBE single point on a slab in our DFT code, with a search for lower electronic states, 2 runs (100 to 127 atoms): 343 to 389 s each on 16 vCPUs (Intel Xeon).", "searches for saddles and their ends with a learned potential, and not DFT (127 atoms): 31 s on one shared H100.", "rev-vdW-DF2 force constants of an adsorbate by finite differences in our DFT code, 5 runs (127 atoms): 1,298 to 5,237 s each on 16 vCPUs (AMD EPYC, Intel Xeon)."]}